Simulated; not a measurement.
{"material": "amorphous SiO₂/largely crystalline HfO₂ with an oxide layer of Tm, at 3.6×10¹⁴ cations/cm²", "family": "thinner and thicker dipole layers between amorphous silica and largely crystalline hafnia", "design": {"dopant": "Tm", "codopant": null, "share": 50, "cations": 4}, "added_cations_1e14_per_cm2": {"Tm": 3.63}, "method": "Learned potentials made this structure. NEP89 quenched the two films, and PET-MAD relaxed them, and then, with every mass set to 25 u, melted the middle of the stack at 5000 K, held it at 3200 K for 4.5 ps, cooled it to 1400 K in 9 ps and then to 100 K, and relaxed it. r²SCAN in our DFT code at 500 eV (PAW, Γ point, dipole correction) then relaxed it for up to 12 steps, towards 0.12 eV/Å. Atoms tagged 0 stayed where the potentials put them, and those tagged 2 moved as one body. The undoped stacks' and crystalline oxides' values were calculated beforehand in our DFT code, with the same PAW files. A threshold shift is the vacuum step of a blank, which is the same stack with a layer of HfO₂, less this stack's. The learned potential is poor for open 4f shells, so it melted Lu in place of Tm, and only the DFT relaxation tells the two apart. There Tm is trivalent, with its 4f electrons held in the core, so their levels are left out of the gap. The blank's layer has as many cations as this one. What HSE06 adds to the blank is taken from a blank with eight. No cell was tested for whether bonds still join the silica to the hafnia.", "check_against_measurements": "At this dose the method failed its check. With La, Al and Y, mean shifts from the blank were 0.165 V off, where predicting no shift gives 0.166, though the three came out in the measured order. From the stack with no layer, which wasn't the check's zero, they were 0.05 V off. The measured values were interpolated or scaled from other doses, and the other elements and quantities are unchecked at this one. No measured shift was compared for Tm.", "limits": "There is no silicon channel, gate metal or fixed charge, and the layer was put at the interface by hand. The potentials have no explicit long-range electrostatics. PET-MAD's energies favour large dipoles more than r²SCAN's do, so it probably exaggerates differences between layers. The slab's free faces can set its gap. The melt's height is fixed by an assumed volume for each oxide, which the added thickness mostly repeats.", "note": "This is one small glass. Its step scatters from glass to glass by 0.6 to 1.2 V, depending on the layer, so only the mean of many is a prediction. A state's shares are as our DFT code divides it among the atoms, and another division would give other shares.", "caution": "Some of these results are doubtful; see the notes after them.", "zero_of_the_shifts": "The blank only adds HfO₂ to HfO₂, which should shift nothing, yet its vacuum step lies 0.21 ± 0.05 V from that of the stack with no layer, for an unknown cause. So the zero of these shifts is unsure by about that much, and those from the blank were mostly more negative than the measured ones. This layer's mean shift is negative from the blank and positive from the stack with no layer, so the calculation doesn't show which way it moves a threshold.", "threshold_shift_of_all_cells_V": {"mean": -0.012, "standard_error": 0.068, "cells": 128, "mean_from_the_stack_with_no_layer": 0.201}, "r2SCAN": {"vacuum_step_hafnia_less_silica_eV": -0.104, "slab_gap_eV": 4.076, "highest_filled_state_shares": {"Si": 0.0, "O": 0.96, "Hf": 0.04, "Tm": 0.0}, "lowest_empty_state_shares": {"Si": 0.13, "O": 0.62, "Hf": 0.19, "Tm": 0.07}, "threshold_shift_V": -1.058, "largest_force_left_eV_per_angstrom": 0.058, "dopants": {"Tm": {"effective_coordination_number": 5.1, "oxygen_bond_angstrom": 2.212, "share_of_its_oxygens_on_Si": 0.4, "share_of_its_oxygens_on_Hf": 0.9}}, "Si_O_Si_bridges": 40, "oxygens_on_one_Si": 16, "O_O_bonds": 0}, "structure_from_the_learned_potentials": {"cell_angstrom": [10.5, 10.5, 28.0], "elements": "Si Si O O Si O O Si O Si Si Si O O O O Si Si O O O O Si O O O O O Si O Si O O O O O Si O Si O Si O O O O O O O O O Si O Si Si Si Si O Si O O O O O Si Si O O O O O O Si O Hf O Hf O O O O O O O O O Hf O Hf Hf O O O O O O Hf Hf O Hf Hf O O O O O O Hf Hf O Hf Hf Hf O O Hf O Hf O O Hf O Hf O O Hf Hf O Hf O O O O O O Hf O O O O Hf O Hf O O O O O Tm Tm O Tm O O Tm", "tags": "0110000100011010001011010101101001010110101110000001011100011110110101012221211111212112122112121111211222211121222122222222121122211122112211111111111111", "positions_angstrom": [[4.136, 7.156, 6.416], [7.705, 0.375, 15.841], [5.641, 2.64, 13.332], [8.192, 3.64, 8.734], [0.783, 10.255, 6.068], [3.46, 0.611, 9.1], [5.888, 6.121, 8.635], [2.753, 6.59, 10.852], [10.328, 5.417, 8.013], [1.398, 2.364, 6.562], [1.23, 7.497, 5.987], [6.754, 7.147, 13.125], [8.635, 9.475, 15.664], [1.045, 3.868, 6.138], [2.619, 2.81, 10.184], [9.166, 0.664, 8.933], [3.33, 0.616, 7.493], [4.938, 7.411, 9.031], [7.555, 7.274, 11.689], [4.761, 0.127, 6.953], [2.563, 1.959, 14.608], [7.818, 0.84, 17.43], [5.347, 4.935, 7.613], [3.054, 0.587, 11.696], [4.253, 4.158, 8.522], [2.527, 7.918, 18.151], [7.31, 9.97, 7.169], [1.527, 6.565, 9.818], [8.988, 6.626, 11.173], [4.71, 5.647, 6.297], [8.573, 3.586, 10.309], [0.608, 2.029, 7.943], [0.932, 1.259, 5.433], [1.013, 0.728, 10.139], [3.703, 7.352, 7.975], [3.451, 5.149, 10.886], [5.804, 9.42, 7.237], [5.139, 3.139, 10.776], [8.23, 3.026, 15.526], [8.168, 1.87, 6.788], [10.418, 1.586, 9.341], [9.794, 10.191, 6.664], [8.4, 1.505, 14.906], [7.592, 2.866, 11.355], [2.22, 7.061, 12.302], [0.265, 6.257, 5.544], [1.03, 7.616, 7.617], [5.348, 8.243, 6.169], [2.071, 10.156, 7.086], [5.714, 8.797, 8.741], [7.937, 3.423, 7.161], [9.992, 2.797, 10.312], [8.584, 0.428, 7.411], [2.537, 1.198, 10.299], [3.885, 3.82, 10.076], [1.36, 8.182, 13.124], [6.418, 3.913, 6.984], [10.377, 4.962, 6.451], [2.784, 7.264, 5.559], [4.119, 7.586, 10.48], [9.982, 6.638, 12.443], [8.728, 5.089, 10.808], [5.798, 5.85, 13.277], [0.256, 6.779, 8.782], [6.121, 2.337, 11.802], [5.781, 8.459, 13.321], [2.973, 2.084, 6.863], [9.565, 7.308, 9.77], [0.846, 8.879, 5.217], [1.026, 5.3, 14.747], [8.918, 4.305, 6.206], [10.285, 9.347, 15.381], [3.698, 0.269, 22.719], [10.318, 7.267, 21.256], [6.184, 2.018, 20.955], [6.162, 2.062, 18.037], [6.181, 5.516, 20.963], [5.174, 7.164, 19.091], [3.876, 7.005, 15.439], [7.946, 6.228, 18.372], [9.552, 6.414, 16.348], [0.433, 8.866, 16.777], [0.932, 9.015, 20.963], [7.615, 3.206, 18.704], [0.93, 5.518, 20.969], [6.154, 5.463, 18.69], [2.518, 10.408, 18.914], [2.405, 2.018, 22.348], [4.651, 1.973, 14.953], [8.946, 3.766, 22.724], [8.907, 2.022, 20.76], [5.79, 8.548, 16.878], [6.11, 5.717, 16.665], [3.66, 2.024, 20.763], [5.109, 0.429, 19.022], [10.317, 3.767, 21.252], [9.684, 5.863, 14.37], [10.476, 7.356, 19.122], [9.366, 2.161, 18.524], [0.953, 9.136, 18.712], [6.182, 9.016, 20.96], [6.142, 0.24, 15.436], [10.267, 0.322, 19.061], [3.658, 9.015, 20.767], [3.696, 3.767, 22.722], [8.904, 5.516, 20.767], [2.404, 5.516, 22.352], [3.124, 1.738, 18.673], [4.225, 0.153, 13.882], [4.233, 8.995, 18.362], [2.403, 9.016, 22.351], [2.114, 0.275, 13.603], [8.946, 0.27, 22.714], [8.945, 7.267, 22.726], [7.653, 9.015, 22.348], [5.088, 3.673, 19.019], [10.321, 0.267, 21.247], [6.505, 3.766, 22.773], [3.655, 5.516, 20.766], [7.654, 2.018, 22.344], [3.695, 7.266, 22.72], [5.07, 0.268, 21.249], [6.507, 0.269, 22.773], [1.255, 3.765, 22.779], [9.979, 5.627, 18.275], [7.652, 5.516, 22.35], [4.341, 1.971, 17.042], [4.662, 9.042, 15.237], [1.258, 0.268, 22.774], [1.255, 7.269, 22.783], [6.504, 7.268, 22.776], [3.833, 3.955, 15.351], [1.598, 2.433, 17.764], [10.23, 3.824, 19.169], [5.067, 3.767, 21.248], [8.907, 9.013, 20.765], [1.282, 5.327, 17.369], [8.557, 4.214, 14.483], [0.933, 2.019, 20.96], [5.067, 7.265, 21.25], [0.446, 0.152, 14.794], [4.997, 5.453, 15.058], [6.64, 2.957, 16.079], [3.546, 9.773, 16.59], [9.43, 3.122, 16.665], [6.082, 0.756, 11.497], [2.584, 8.809, 14.107], [7.594, 7.393, 16.586], [1.686, 3.585, 15.976], [0.934, 9.495, 12.357], [4.834, 9.785, 11.91], [0.245, 7.975, 14.443], [7.791, 7.055, 14.394], [1.794, 7.018, 16.249]]}, "structure_after_r2SCAN": {"cell_angstrom": [10.5, 10.5, 28.0], "elements": "Si Si O O Si O O Si O Si Si Si O O O O Si Si O O O O Si O O O O O Si O Si O O O O O Si O Si O Si O O O O O O O O O Si O Si Si Si Si O Si O O O O O Si Si O O O O O O Si O Hf O Hf O O O O O O O O O Hf O Hf Hf O O O O O O Hf Hf O Hf Hf O O O O O O Hf Hf O Hf Hf Hf O O Hf O Hf O O Hf O Hf O O Hf Hf O Hf O O O O O O Hf O O O O Hf O Hf O O O O O Tm Tm O Tm O O Tm", "tags": "0110000100011010001011010101101001010110101110000001011100011110110101012221211111212112122112121111211222211121222122222222121122211122112211111111111111", "positions_angstrom": [[4.136, 7.156, 6.416], [8.106, 0.321, 15.636], [5.845, 2.716, 13.318], [8.192, 3.64, 8.734], [0.783, 10.255, 6.068], [3.46, 0.611, 9.1], [5.888, 6.121, 8.635], [2.787, 6.555, 10.816], [10.328, 5.417, 8.013], [1.398, 2.364, 6.562], [1.23, 7.497, 5.987], [6.958, 7.135, 13.008], [8.985, 9.382, 15.486], [1.045, 3.868, 6.138], [2.64, 2.818, 10.17], [9.166, 0.664, 8.933], [3.33, 0.616, 7.493], [4.938, 7.411, 9.031], [7.685, 7.328, 11.553], [4.761, 0.127, 6.953], [2.878, 1.927, 14.562], [8.356, 0.746, 17.211], [5.347, 4.935, 7.613], [3.237, 0.667, 11.662], [4.253, 4.158, 8.522], [3.06, 7.867, 17.876], [7.31, 9.97, 7.169], [1.536, 6.528, 9.81], [9.107, 6.686, 11.085], [4.71, 5.647, 6.297], [8.666, 3.65, 10.274], [0.608, 2.029, 7.943], [0.932, 1.259, 5.433], [1.049, 0.726, 10.15], [3.703, 7.352, 7.975], [3.505, 5.134, 10.867], [5.804, 9.42, 7.237], [5.187, 3.127, 10.761], [8.725, 2.937, 15.332], [8.168, 1.87, 6.788], [10.441, 1.565, 9.346], [9.794, 10.191, 6.664], [8.797, 1.429, 14.67], [7.677, 3.038, 11.36], [2.328, 6.979, 12.288], [0.265, 6.257, 5.544], [1.03, 7.616, 7.617], [5.348, 8.243, 6.169], [2.071, 10.156, 7.086], [5.714, 8.797, 8.741], [7.937, 3.423, 7.161], [10.043, 2.8, 10.291], [8.584, 0.428, 7.411], [2.572, 1.211, 10.309], [3.925, 3.802, 10.076], [1.647, 8.204, 13.069], [6.418, 3.913, 6.984], [10.377, 4.962, 6.451], [2.784, 7.264, 5.559], [4.127, 7.576, 10.456], [10.122, 6.641, 12.314], [8.905, 5.168, 10.635], [6.023, 5.823, 13.089], [0.256, 6.779, 8.782], [6.249, 2.413, 11.777], [6.01, 8.461, 13.178], [2.973, 2.084, 6.863], [9.607, 7.436, 9.697], [0.846, 8.879, 5.217], [1.352, 5.255, 14.546], [8.918, 4.305, 6.206], [10.628, 9.273, 15.28], [4.384, 0.172, 22.502], [11.004, 7.169, 21.039], [6.87, 1.92, 20.739], [6.763, 1.993, 17.898], [6.868, 5.419, 20.746], [5.724, 7.133, 18.899], [4.296, 6.936, 15.273], [8.404, 6.17, 18.231], [9.929, 6.323, 16.184], [0.829, 8.742, 16.623], [1.619, 8.918, 20.747], [8.29, 3.073, 18.502], [1.617, 5.42, 20.752], [6.617, 5.414, 18.491], [3.076, 10.302, 18.817], [3.091, 1.92, 22.131], [4.922, 1.915, 14.915], [9.633, 3.668, 22.508], [9.594, 1.925, 20.543], [6.192, 8.499, 16.689], [6.532, 5.673, 16.484], [4.347, 1.927, 20.547], [5.702, 0.325, 18.827], [11.004, 3.67, 21.036], [10.015, 5.816, 14.213], [11.06, 7.244, 18.922], [10.036, 2.056, 18.293], [1.501, 9.032, 18.513], [6.869, 8.919, 20.744], [6.537, 0.203, 15.264], [10.866, 0.217, 18.854], [4.345, 8.918, 20.55], [4.382, 3.669, 22.505], [9.591, 5.418, 20.551], [3.09, 5.418, 22.136], [3.622, 1.632, 18.513], [4.524, 0.124, 13.767], [4.752, 8.951, 18.216], [3.09, 8.918, 22.134], [2.428, 0.257, 13.585], [9.633, 0.172, 22.498], [9.631, 7.169, 22.509], [8.339, 8.918, 22.132], [5.734, 3.6, 18.855], [11.007, 0.17, 21.03], [7.192, 3.668, 22.557], [4.342, 5.418, 20.549], [8.341, 1.92, 22.128], [4.382, 7.168, 22.504], [5.757, 0.17, 21.033], [7.194, 0.171, 22.557], [1.942, 3.668, 22.563], [10.405, 5.547, 18.156], [8.339, 5.418, 22.134], [4.871, 1.957, 16.96], [5.04, 8.999, 15.109], [1.944, 0.17, 22.557], [1.941, 7.171, 22.567], [7.191, 7.17, 22.56], [4.16, 3.915, 15.317], [2.032, 2.242, 17.612], [10.837, 3.738, 18.958], [5.753, 3.669, 21.032], [9.593, 8.916, 20.549], [1.692, 5.256, 17.179], [8.965, 4.129, 14.274], [1.619, 1.921, 20.744], [5.754, 7.167, 21.033], [0.782, 0.111, 14.764], [5.372, 5.35, 14.918], [7.196, 2.922, 15.997], [4.01, 9.874, 16.445], [10.041, 2.995, 16.364], [6.284, 0.839, 11.437], [2.868, 8.752, 14.076], [8.002, 7.346, 16.437], [1.914, 3.522, 15.86], [1.284, 9.514, 12.275], [5.052, 9.834, 11.792], [0.502, 7.945, 14.288], [8.019, 7.002, 14.251], [2.202, 6.925, 16.039]]}, "notes_on_the_results": {"known_limit": "Where our DFT code holds a lanthanide's 4f shell in the core, it uses pslibrary's PAW files with an added f projector. That projector was set by agreement with VASP, so a repeat in VASP isn't wholly independent. "}, "run_times": ["melt and quench of 2 cells with the learned potential PET-MAD, 64 runs (154 atoms): 1,906 to 5,126 s each on 4 vCPUs (AMD EPYC, Intel Xeon).", "r²SCAN relaxation in our DFT code, 128 runs (154 atoms): 114 to 823 s each on 16 vCPUs (AMD EPYC, Intel Xeon).", "HSE06 single point in our DFT code, 4 runs (154 atoms): 477 to 564 s each on 16 vCPUs (AMD EPYC)."]}